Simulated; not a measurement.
{"formula": "Sc4Pt2ZnGa", "space_group": "R-3m", "property": "relaxed structure and formation energy", "method": {"name": "r²SCAN", "program": "our DFT code", "known_error": "On alloys and other crystals with few anions or none in our tests, it missed measured formation enthalpies by 0.05 eV per atom and volumes by 1.5% on average. Its competing phases and elements may have used any of our builds. Put on one zero, their energies agreed within 0.13 meV per atom in nine of ten, but about one magnetic run in fifty ended in another state."}, "notes": ["A learned potential took the relaxation's first steps, and DFT finished it. No distortion of lower symmetry was looked for, except any that an order of spins or orbitals brings, so the crystal may be unstable against one.", "The values with spin–orbit coupling rest on a further run, with no atom moved. All the others leave it out.", "The hull is built from a list of measured and predicted phases of these elements, in the same method. Most of those were relaxed by a learned potential and then loosely by DFT, which in a few left the potential's cell as it was.", "In our tests the cohesive energies of 22 transition metals missed by 0.4 eV per atom on average, and a compound carries its elements' errors in proportion.", "The states at the Fermi level are averaged over about 0.1 eV.", "A label such as Sc1 counts that element's sites, in the structure's order.", "The formation energy is relative to hcp Sc (ferromagnetic in r²SCAN, unlike the real metal; the moments lower that metal by about 40 meV per Sc atom), fcc Pt, hcp Zn and α-Ga.", "Our list of phases has no other structure of this formula, so none was compared."], "values": {"formation_energy_eV_per_atom": -0.934, "energy_above_hull_meV_per_atom": 29, "cohesive_energy_eV_per_atom": 4.91, "band_gap_eV": 0.0, "states_at_fermi_level_per_eV_per_atom": 0.44, "unenhanced_sommerfeld_coefficient_mJ_per_K2_per_mol_of_atoms": 1.05, "density_g_per_cm3": 8.1, "volume_Å3_per_atom": 18.08, "magnetic_order": "none", "formation_energy_with_spin_orbit_eV_per_atom": -0.929, "band_gap_with_spin_orbit_eV": 0.0, "states_at_fermi_level_with_spin_orbit_per_eV_per_atom": 0.45, "dimensions_of_bonding": 3, "is_polar": false, "nearest_neighbours_Å": {"Sc–Pt": 2.84, "Sc–Zn": 2.86, "Sc–Ga": 2.87}, "neighbours": {"Sc1": "1 Zn at 2.86 Å, 3 Ga at 2.87 Å, 4 Pt (3 at 2.87 and 1 at 2.90 Å) and 6 Sc (3 at 3.31 and 3 at 3.32 Å)", "Sc2": "4 Pt (1 at 2.84 and 3 at 2.86 Å), 3 Zn at 2.86 Å, 1 Ga at 2.88 Å and 6 Sc (3 at 3.30 and 3 at 3.31 Å)", "Pt": "8 Sc at 2.84 to 2.90 Å, 3 Zn at 3.29 Å and 3 Ga at 3.32 Å", "Zn": "8 Sc at 2.86 Å and 6 Pt at 3.29 Å", "Ga": "8 Sc (6 at 2.87 and 2 at 2.88 Å) and 6 Pt at 3.32 Å"}, "lowest_mixture_of_other_formulas": [{"formula": "Sc2PtGa", "space_group": "P2_1/m", "share_of_atoms": 0.5, "formation_energy_eV_per_atom": -1.037, "structure_is_by_analogy": true}, {"formula": "Sc3Pt2Zn", "space_group": "P-3m1", "share_of_atoms": 0.25, "formation_energy_eV_per_atom": -1.042, "structure_is_by_analogy": true}, {"formula": "Sc3PtZn2", "space_group": "P-3m1", "share_of_atoms": 0.25, "formation_energy_eV_per_atom": -0.74, "structure_is_from": "Alexandria"}], "energy_above_that_mixture_meV_per_atom": 29}, "structure": {"cell": {"a": 4.674, "c": 22.929}, "sites": [["Sc", "6c", 0, 0, 0.1246], ["Sc", "6c", 0, 0, 0.3746], ["Pt", "6c", 0, 0, 0.2509], ["Zn", "3a", 0, 0, 0], ["Ga", "3b", 0, 0, 0.5]], "relaxed_in": "r²SCAN", "before_relaxation": {"source": "a calculated one from the Alexandria database", "space_group": "R-3m", "cell": {"a": 4.698, "c": 23.069}, "sites": [["Sc", "6c", 0, 0, 0.1245], ["Sc", "6c", 0, 0, 0.3746], ["Pt", "6c", 0, 0, 0.2509], ["Zn", "3a", 0, 0, 0], ["Ga", "3b", 0, 0, 0.5]]}}, "repeats": [{"of": "relaxation and ground state", "report": ["VASP relaxed Sc₄Pt₂ZnGa again in r²SCAN, from our DFT code's structure but with its own starting spins, with VASP's own PAW files and energies of the elements. Our DFT code's values are in brackets.", "It has space group R-3m, with a = 4.670 Å (4.674 Å), c = 22.973 Å (22.929 Å), and no atom shifted by more than 0.004 Å within the cell.", "Formation energy: −0.938 eV per atom (−0.934).", "Volume: 18.08 Å³ per atom (18.08).", "Gap: 0.00 eV (0.00)."], "run_times": {"this_calculation": ["The learned potential PET-OMat, finite-difference Hessian to precondition DFT's relaxation, 2 runs (8 atoms): 11 to 12 s each on 4 vCPUs."]}}], "notes_on_the_results": {"notes": ["No lower state came from starting with parallel spins."]}, "run_times": {"relaxation_and_ground_state": ["The learned potential PET-MAD, first guess at the structure, which DFT may not use (8 atoms): 14 s on 4 vCPUs (Intel Xeon).", "Our DFT code, r²SCAN single point, 5 runs (8 atoms): from 10 s (64 k-points, spin-polarised) to 22 s (784 k-points) on 4 vCPUs (AMD EPYC), summing to 73 s.", "Our DFT code, r²SCAN relaxation (8 atoms, 256 k-points, 4 steps): 15 s on 4 vCPUs (AMD EPYC).", "Our DFT code, r²SCAN single point with band energies (8 atoms, 338 k-points, bands at 154 k-points): 24 s on 4 vCPUs (AMD EPYC).", "Our DFT code, r²SCAN single point with density of states (8 atoms, 108 k-points, 864-point k-mesh for the density of states): 15 s on 4 vCPUs (AMD EPYC).", "Our DFT code, r²SCAN+SOC single point with density of states (8 atoms, 108 k-points, 864-point k-mesh for the density of states): 13 s on 16 vCPUs (AMD EPYC).", "Together these used 13 vCPU-minutes."]}}